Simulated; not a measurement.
{"formula": "Rb2NbF6", "space_group": "P-3m1", "property": "magnetic ordering temperature, exchange couplings and magnons", "method": {"name": "r²SCAN fit to collinear orders' energies, with a classical Monte Carlo", "program": "The DFT code and UppASD 6.0.2", "known_error": "On insulators in our tests, it came within a quarter of the measured ordering temperature for 8 of 17, and was mostly too high."}, "notes": ["The couplings are from the energies of collinear orders, with the relaxed crystal held. 14 runs were made, in cells of up to 36 atoms. The k-meshes have 30 to 72 points.", "The magnons are from linear spin-wave theory without anisotropy.", "The Curie–Weiss temperature is much rougher than an ordering temperature, and can have the wrong sign where couplings compete.", "A coupling's neighbours are the number of such pairs that an atom of its first site has, on average.", "With the same couplings, quantum spins S would have mean-field and Curie–Weiss temperatures (S + 1)/S times as large as these classical ones.", "The remaining notes are on the crystal's structure and ground state.", "r²SCAN can choose the wrong magnetic order, or give one to a crystal that really has none."], "caution": "Some of these results are doubtful; see the notes after them.", "structure": {"cell": {"a": 6.148, "c": 4.616}, "sites": [["Rb", "2d", "1/3", "2/3", 0.297], ["Nb", "1a", 0, 0, 0], ["F", "6i", 0.1605, 0.8395, 0.7807]], "relaxed_in": "r²SCAN", "starting_structure": "a measured one from the Crystallography Open Database"}, "values": {"neel_temperature_K": null, "mean_field_temperature_K": 7.3, "curie_weiss_temperature_K": -7.1, "model_keeps_the_order": true, "magnon_bandwidth_meV": 3.8, "fastest_magnon_speed_km_per_s": 2.6, "slowest_magnon_speed_km_per_s": 0.26, "mean_spins_with_what_they_induce_μB": {"Nb": 1.0}, "chief_couplings": [{"pair": "Nb–Nb", "distance_Å": 4.62, "neighbours": 2, "spins": "opposed", "J_meV": -0.94}, {"pair": "Nb–Nb", "distance_Å": 6.15, "neighbours": 6, "spins": "parallel", "J_meV": 0.0}, {"pair": "Nb–Nb", "distance_Å": 7.69, "neighbours": 12, "spins": "opposed", "J_meV": 0.0}, {"pair": "Nb–Nb", "distance_Å": 9.23, "neighbours": 2, "spins": "parallel", "J_meV": 0.0}]}, "ground_state": {"method": "r²SCAN", "program": "dft", "energy_above_hull_meV_per_atom": 0, "magnetic_order": "antiferromagnetic"}, "notes_on_the_results": {"notes": ["They are fitted to E = −Σ J e·e over pairs of unit vectors, so a positive J favours parallel spins. There are 4 couplings, out to 9.2 Å, which take in those of longer bonds. The fit misses the energies by 0.00 meV per spin, where those energies span 1.9 meV per spin.", "All of one atom's couplings add up to: Nb +1.89 meV. In such a sum each counts as positive where it favours this order. In the model, parallel spins lie 1.9 meV per spin above this order, with the structure held.", "In the model this order is stable against every small turn, so no spiral, canting or other order lies lower.", "In a classical Monte Carlo (UppASD) it orders at 1.1 K, against 7.3 K in mean field. Its couplings of over a twentieth of the strongest join the spins only into chains. The Monte Carlo's figure then rests on what little holds the order together, and on the shape of the sample that was simulated, so it isn't given as a value. Whether and where the real crystal orders would also depend on quantum fluctuations and on the anisotropy, which is left out.", "The remaining notes are on the crystal's structure and ground state.", "Learned potentials relaxed some other structures of this formula and put them higher, and DFT didn't calculate them, so one may still be lower.", "Without a U, the gap in r²SCAN of a compound with moments on an open d shell can be several times too narrow."]}, "run_times": {"this_property": ["r²SCAN single point, 2 runs (18 atoms, 72 k-points, spin-polarised): 17 to 18 s each on 4 vCPUs (AMD EPYC).", "r²SCAN single point, 12 runs (spin-polarised): from 7 s (36 atoms, 36 k-points) to 23 s (36 atoms, 40 k-points) on 16 vCPUs (AMD EPYC), summing to 2.4 min.", "UppASD, classical Heisenberg Monte Carlo temperature scan with the model's ground state and spin waves (2 spins and 22 couplings per cell, supercells of some thousands of spins): 22 s on 16 vCPUs (AMD EPYC).", "Together these used 47 vCPU-minutes."]}}